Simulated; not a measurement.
{"formula": "MgAg4Zn8", "space_group": "Pmm2", "property": "electric field gradients and quadrupole couplings", "method": {"name": "r²SCAN", "program": "dft", "known_error": "In our tests on 74 crystals, 83 quadrupole couplings of various elements lay typically 10% from the measured ones, and within 25% four times in five, though small ones can be far off."}, "notes": ["The gradients are for atoms at rest. Vzz is the tensor's principal value of largest size. A coupling is the size of eQVzz/h, for the isotope's tabulated quadrupole moment Q (Stone, IAEA, INDC(NDS)-0833, 2021). A site's number counts its element's sites in the structure's order."], "caution": "Some of these results are doubtful; see the notes after them.", "structure": {"cell": {"a": 2.845, "b": 4.307, "c": 17.131}, "sites": [["Mg", "1a", 0, 0, 0], ["Ag", "1a", 0, 0, 0.2757], ["Ag", "1b", 0, 0.5, 0.466], ["Ag", "1c", 0.5, 0, 0.7038], ["Ag", "1d", 0.5, 0.5, 0.9035], ["Zn", "1a", 0, 0, 0.5638], ["Zn", "1a", 0, 0, 0.8419], ["Zn", "1b", 0, 0.5, 0.1708], ["Zn", "1b", 0, 0.5, 0.7535], ["Zn", "1c", 0.5, 0, 0.1377], ["Zn", "1c", 0.5, 0, 0.418], ["Zn", "1d", 0.5, 0.5, 0.3234], ["Zn", "1d", 0.5, 0.5, 0.6063]], "relaxed_in": "r²SCAN", "starting_structure": "a calculated one from the Alexandria database"}, "values": {"sites": {"Mg": {"Vzz_1e21_V_per_m2": 1.58, "asymmetry": 0.02, "isotope": "25Mg", "quadrupole_coupling_size_MHz": 7.61, "highest_NQR_line_MHz": 2.28}, "Ag1": {"Vzz_1e21_V_per_m2": -2.93, "asymmetry": 0.61}, "Ag2": {"Vzz_1e21_V_per_m2": -1.37, "asymmetry": 0.89}, "Ag3": {"Vzz_1e21_V_per_m2": -1.47, "asymmetry": 0.1}, "Ag4": {"Vzz_1e21_V_per_m2": -7.13, "asymmetry": 0.77}, "Zn1": {"Vzz_1e21_V_per_m2": -1.16, "asymmetry": 0.78, "Vzz_axis": "along b", "isotope": "67Zn", "quadrupole_coupling_size_MHz": 3.42, "highest_NQR_line_MHz": 0.939}, "Zn2": {"Vzz_1e21_V_per_m2": 2.45, "asymmetry": 0.31, "Vzz_axis": "along a (towards a neighbouring Zn)", "isotope": "67Zn", "quadrupole_coupling_size_MHz": 7.24, "highest_NQR_line_MHz": 2.13}, "Zn3": {"Vzz_1e21_V_per_m2": -3.26, "asymmetry": 0.98, "isotope": "67Zn", "quadrupole_coupling_size_MHz": 9.63, "highest_NQR_line_MHz": 2.56}, "Zn4": {"Vzz_1e21_V_per_m2": -2.71, "asymmetry": 0.5, "Vzz_axis": "along b", "isotope": "67Zn", "quadrupole_coupling_size_MHz": 7.99, "highest_NQR_line_MHz": 2.3}, "Zn5": {"Vzz_1e21_V_per_m2": 0.88, "asymmetry": 0.15, "Vzz_axis": "along a (towards a neighbouring Zn)", "isotope": "67Zn", "quadrupole_coupling_size_MHz": 2.58, "highest_NQR_line_MHz": 0.771}, "Zn6": {"Vzz_1e21_V_per_m2": -1.71, "asymmetry": 0.11, "Vzz_axis": "along b", "isotope": "67Zn", "quadrupole_coupling_size_MHz": 5.04, "highest_NQR_line_MHz": 1.51}, "Zn7": {"Vzz_1e21_V_per_m2": -2.08, "asymmetry": 0.22, "Vzz_axis": "along b", "isotope": "67Zn", "quadrupole_coupling_size_MHz": 6.14, "highest_NQR_line_MHz": 1.82}, "Zn8": {"Vzz_1e21_V_per_m2": -1.64, "asymmetry": 0.56, "Vzz_axis": "along b", "isotope": "67Zn", "quadrupole_coupling_size_MHz": 4.84, "highest_NQR_line_MHz": 1.38}}}, "ground_state": {"method": "r²SCAN", "program": "dft", "energy_above_hull_meV_per_atom": 76, "magnetic_order": "none"}, "notes_on_the_results": {"notes": ["At Zn1, a coarser mesh of k-points changes the gradient by 20%.", "At Zn2, a coarser mesh of k-points changes the gradient by 7%.", "At Zn4, a coarser mesh of k-points changes the gradient by 6%.", "At Zn5, a coarser mesh of k-points changes the gradient by 24%.", "At Zn6, a coarser mesh of k-points changes the gradient by 6%.", "At Zn8, a coarser mesh of k-points changes the gradient by 5%.", "At Mg, Ag1, Ag2, Ag3 and Ag4, a coarser mesh of k-points may change the gradient by up to a quarter, or by 0.04 × 10²¹ V/m² where it is small.", "Where the asymmetry is near 1, Vzz's sign and axis say little."]}, "run_times": {"this_property": ["r²SCAN single point with electric field gradients (13 atoms, 936 k-points): 22 s on 16 vCPUs (AMD EPYC).", "r²SCAN single point with electric field gradients (13 atoms, 384 k-points): 94 s on 4 vCPUs (Intel Xeon).", "Together these used 12 vCPU-minutes."]}}